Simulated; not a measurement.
{"formula": "CsDyZnTe3", "space_group": "Cmcm", "property": "relaxed structure and ground state", "method": {"name": "LAK", "program": "VASP 6.6.1", "in_general": "The crystal is relaxed with density functional theory in VASP, a plane-wave PAW code, using LAK, a meta-GGA functional, with spin. DFT starts from a learned potential's guess (PET-MAD or PET-OMat) where that lies near the starting structure, and from the starting structure too where the guess goes far. A few collinear magnetic orders are tried wherever a moment survives, and the relaxation keeps the starting symmetry unless such an order lowers it. All this is at 0 K, for perfectly ordered crystals, without zero-point energy, spin–orbit coupling, a Hubbard U or long-range dispersion forces. VASP gives the energies, forces and stresses, and our own optimiser moves the atoms and the cell, with the stress corrected for the finite cutoff.", "caveats": ["Holding 4f in the core can leave false steps in formation energy against La and Lu, which keep it in the valence. We haven't measured them in LAK. A frozen 4f shell overstates the lanthanides' contraction. In our r²SCAN tests against measured cells, insulators' volumes were typically 2% too large with Pr or Nd and 1 to 2% too small with Dy to Tm, against 0.5% too large with Y, La or Lu.", "Spin–orbit coupling, which is left out, may narrow this gap. In our tests on 257 tellurides, pooled over methods from PBE and r²SCAN to hybrids and G₀W₀, it took 0.2 eV off the gap in the median, and up to 0.6.", "Our PAW files hold the 4f electrons of Dy in the core, as those of a trivalent ion, so its 4f moments and levels are left out unless a method treats that shell by name."]}, "notes": ["Dy is calculated as trivalent, with its 4f electrons held in the core, so their moment and levels are left out.", "Holding 4f in the core can leave false steps in formation energy against La and Lu, which keep it in the valence. We haven't measured them in LAK. A frozen 4f shell overstates the lanthanides' contraction. In our r²SCAN tests against measured cells, insulators' volumes were typically 2% too large with Pr or Nd and 1 to 2% too small with Dy to Tm, against 0.5% too large with Y, La or Lu."], "values": {"volume_Å3_per_atom": 38.15, "density_g_per_cm3": 5.39, "formation_energy_eV_per_atom": -1.238, "band_gap_eV": 1.89, "least_direct_gap_eV": 1.89, "magnetic_order_without_4f_moments": "none"}, "structure": {"cell": {"a": 4.495, "b": 17.163, "c": 11.867}, "sites": [["Cs", "4c", 0, 0.2552, 0.25], ["Dy", "4a", 0, 0, 0], ["Zn", "4c", 0, 0.5381, 0.25], ["Te", "4c", 0, 0.9415, 0.25], ["Te", "8f", 0, 0.3797, 0.5585]], "relaxed_in": "LAK", "starting_structure": "a measured one from the Crystallography Open Database", "before_relaxation": {"space_group": "Cmcm", "cell": {"a": 4.384, "b": 16.709, "c": 11.619}, "sites": [["Cs", "4c", 0, 0.2558, 0.25], ["Dy", "4a", 0, 0, 0], ["Zn", "4c", 0, 0.5395, 0.25], ["Te", "4c", 0, 0.9411, 0.25], ["Te", "8f", 0, 0.3773, 0.5566]]}}, "measured": ["Measured at 153 K: a = 4.384 Å, b = 16.709 Å and c = 11.619 Å (Yao et al., Inorganic Chemistry, 2004; COD 4312033). The relaxed volume is 7.6% larger. In the measured cell, the relaxed fractional coordinates put every atom within 0.05 Å of its measured place."], "notes_on_the_results": {"notes": ["Relaxed CsDyZnTe₃: space group Cmcm, 12 atoms in the primitive cell, 38.15 Å³ per atom, 5.39 g/cm³", "Neighbours: Cs has 8 Te (2 at 3.91, 4 at 3.95 and 2 at 4.24 Å). Dy has 6 Te at 3.13 Å [DyTe₆ octahedron]. Zn has 4 Te (2 at 2.67 and 2 at 2.79 Å) [ZnTe₄ tetrahedron, angles 107 to 116°]. Te1 has 2 Zn at 2.79 Å (107° apart), 2 Dy at 3.13 Å and 2 Cs at 3.91 Å. Te2 has 1 Zn at 2.67 Å, 2 Dy at 3.13 Å and 3 Cs (2 at 3.95 and 1 at 4.24 Å). The shortest Dy–Zn distance is 3.78 Å.", "Formation energy: −1.238 eV per atom, from bcc Cs (space group Im-3m), hcp Dy (space group P6_3/mmc, with weak ferromagnetic 5d moments in LAK), hcp Zn (space group P6_3/mmc) and trigonal Te (space group P3_121).", "Magnetism: no moments survive from a start with parallel spins. Dy's 4f moment is left out, since its 4f electrons are held in the core.", "Band gap (LAK): 1.89 eV, direct, at Γ. Spin–orbit coupling, which is left out, may narrow this gap. In our tests on 257 tellurides, pooled over methods from PBE and r²SCAN to hybrids and G₀W₀, it took 0.2 eV off the gap in the median, and up to 0.6."]}, "run_times": {"this_calculation": ["VASP, LAK single point (12 atoms, 16 k-points, spin-polarised, light settings): 4.9 min on 4 vCPUs (AMD EPYC).", "The learned potential PET-OMat, finite-difference Hessian to precondition DFT's relaxation, 2 runs (12 atoms): 9 to 10 s each on 4 vCPUs (AMD EPYC).", "VASP, LAK relaxation, 2 runs (12 atoms): 7.2 min (16 k-points, 7 steps) and 8.2 min (81 k-points, 5 steps) on 16 vCPUs.", "VASP, LAK single point with band energies (12 atoms, 24 k-points, bands at 52 k-points): 6.8 min on 16 vCPUs (AMD EPYC).", "Together these used 6.3 vCPU-hours."]}}